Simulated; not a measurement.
{"formula": "Ca3SiO", "space_group": "Pm-3m", "property": "band gap under pressure", "method": {"name": "r²SCAN, from cells of slightly less and more volume with the shape and atoms relaxed, at 0 K", "program": "dft", "known_error": "In our tests of r²SCAN on nine mostly stiff crystals without moments, the gap's dE/d ln V was on average 1.0 eV from the measured one and its dE/dP 7 meV per GPa, though a soft crystal's error per GPa can be many times that."}, "caution": "The crystal's structure or ground state is in some doubt; see the notes after the results.", "structure": {"cell": {"a": 4.696}, "sites": [["Ca", "3c", 0, 0.5, 0.5], ["Si", "1a", 0, 0, 0], ["O", "1b", 0.5, 0.5, 0.5]], "relaxed_in": "r²SCAN", "starting_structure": "a calculated one from the Open Quantum Materials Database"}, "values": {"gap_slope_with_pressure_meV_per_GPa": -25.2, "gap_slope_with_log_volume_eV": 1.67, "least_direct_gap_slope_with_log_volume_eV": 1.67, "hydrostatic_bulk_modulus_GPa": 66.0}, "ground_state": {"method": "r²SCAN", "program": "dft", "energy_above_hull_meV_per_atom": 0, "band_gap_eV": 0.18, "magnetic_order": "none"}, "notes_on_the_results": {"notes": ["With 1% less and more volume (steps of 0.01 in ln V), and the shape and atoms relaxed, the pressure changes by +0.67 and −0.65 GPa, which is a bulk modulus of 66.0 GPa.", "The r²SCAN gap changes by −17 meV when squeezed and by +16 meV when stretched, so dE/d ln V is 1.67 eV and dE/dP is −25.2 meV per GPa.", "The gap stays direct, so the least direct gap has nearly the same slope.", "The remaining notes are on the crystal's structure and ground state.", "In r²SCAN, a gap as narrow as this crystal's is often half the real one, or less."]}, "run_times": {"this_property": ["r²SCAN relaxation in a fixed cell, 3 runs (5 atoms, 500 k-points, 1 step): 6 to 7 s each on 4 vCPUs (AMD EPYC), summing to 19 s.", "r²SCAN single point with band energies, 2 runs (5 atoms, 256 k-points, bands at 55 k-points): 7 s each on 4 vCPUs (AMD EPYC).", "Together these used 2.2 vCPU-minutes."]}}